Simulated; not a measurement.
{"formula": "PuI4", "space_group": "P-1", "property": "effective masses", "method": {"name": "r²SCAN+rVV10 without spin–orbit coupling or phonons, as the bare bands' conductivity masses, averaged over each edge's carriers at 300 K", "program": "The DFT code and BoltzTraP2 26.3.1", "known_error": "We have no test on magnets or on bands as narrow as its electrons', whose masses depend strongly on the functional, and whose real carriers often hop as small polarons."}, "notes": ["A carrier's mass is the harmonic mean over directions.", "The distance to the next band is the least at one k-point, among the states within 0.1 eV of the edge.", "The moments are held in their order, which a real crystal may have lost at 300 K. Another order, even of nearly the same energy, can halve or double a heavy mass.", "In reality an actinide's 5f bands are much changed by spin–orbit coupling and by correlation, which are left out, so the figures for any edge that is made of them are only a rough guide.", "The remaining notes are on the crystal's structure and ground state.", "A partly filled 5f shell has several states in r²SCAN, and a calculation can end in one that is up to 0.1 eV per atom above the lowest, with another gap and another ranking of the magnetic orders. An order of the 5f electrons can distort a crystal far more here than it really does: in our tests it strained a cubic one by 3.5%.", "r²SCAN puts the filled 5f levels of plutonium too high and the empty ones too low, so the real gap may be much wider than r²SCAN's, as it was by 1.5 to 2 eV in our tests of three dioxides.", "r²SCAN+rVV10 can choose the wrong magnetic order, or give one to a crystal that really has none."], "caution": "Some of these results are doubtful; see the notes after them.", "values": {"electron_mass_mₑ": 23, "electron_masses_by_direction_mₑ": {"at 19° from c": 13, "at 17° from [110]": 33, "at 25° from the normal to the bc plane": 37}, "electron_mass_within_layers_mₑ": 20, "electron_density_of_states_mass_mₑ": 12, "effective_density_of_conduction_states_at_300_K_per_cm3": 1e+21, "distance_to_the_next_conduction_band_of_its_spin_eV": 0.0, "hole_mass_mₑ": 2.1, "hole_masses_by_direction_mₑ": {"along c": 0.79, "at 13° from the normal to the ac plane": 9.1, "at 9° from the normal to the bc plane": 16}, "hole_mass_within_layers_mₑ": 1.5, "hole_density_of_states_mass_mₑ": 3.9, "effective_density_of_valence_states_at_300_K_per_cm3": 1.9e+20, "distance_to_the_next_valence_band_of_its_spin_eV": 0.01}, "structure": {"cell": {"a": 7.377, "b": 7.439, "c": 7.882, "alpha": 80.13, "beta": 77.03, "gamma": 84.12}, "sites": [["Pu", "2i", 0.2014, 0.0447, 0.1943], ["I", "2i", 0.0938, 0.7404, 0.0252], ["I", "2i", 0.1346, 0.7765, 0.5418], ["I", "2i", 0.3797, 0.3292, 0.2954], ["I", "2i", 0.4224, 0.177, 0.8085]], "relaxed_in": "r²SCAN+rVV10", "starting_structure": "a calculated one, made by putting other elements into a structure from the Materials Project or the Crystallography Open Database and relaxing it with the learned potential PET-OMat"}, "ground_state": {"method": "r²SCAN+rVV10", "program": "dft", "energy_above_hull_meV_per_atom": 75, "magnetic_order": "antiferromagnetic"}, "notes_on_the_results": {"notes": ["HSE06 puts a band edge in another valley, so the masses may differ from these.", "The magnetic cell is twice as large as the crystal's primitive cell. That folds the bands, so the next band can be the same one, brought from another wavevector.", "The remaining notes are on the crystal's structure and ground state.", "The crystal's relaxation began in space group C2/m with 10 atoms in the primitive cell, and didn't keep that symmetry.", "Another structure of this formula, one built by analogy with a form of ThI₄, in space group P2_1/c, lies 21 meV per atom below the crystal.", "The ground state's moments on plutonium are the spins alone, without the orbital moments that spin–orbit coupling brings. The real moments on plutonium, and their order, may be quite different, or they may vanish.", "The ground state's band edges weren't searched for again with spin–orbit coupling, so its gap with that may be too wide."]}, "run_times": {"this_property": ["r²SCAN+rVV10 single point with band energies, 5 runs (20 atoms, 64 k-points, spin-polarised): from 13 min (bands at 42 k-points) to 18 min (bands at 320 k-points) on 16 vCPUs (Intel Xeon), summing to 77 min.", "BoltzTraP2, band interpolation and Boltzmann transport (20 atoms, 32 bands, 539 irreducible k-points): 8 s on 4 vCPUs (Intel Xeon).", "Together these used 21 vCPU-hours."]}}